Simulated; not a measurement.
{"formula": "K2AuVS4", "space_group": "Fddd", "property": "Mössbauer parameters", "of": {"nucleus": "197Au"}, "method": {"name": "r²SCAN+rVV10", "program": "dft", "known_error": "Those of linear gold(I) were 11 to 38% too small, and those of square-planar gold(III) up to 1.9 mm/s off, most of all where the measured one is near zero."}, "notes": ["Spin–orbit coupling is left out, which can move the gradients at and beside Au. In our tests it moved some heavy elements' by next to nothing, and Bi's in Bi₂Se₃ by over half."], "caution": "The crystal's structure or ground state is in some doubt; see the notes after the results.", "values": {"sites": {"Au": {"isomer_shift_mm_per_s": null, "quadrupole_splitting_mm_per_s": -1.65, "Vzz_1e21_V_per_m2": -15.5, "asymmetry": 0.15, "Vzz_axis": "along a"}}}, "structure": {"origin_choice": 2, "cell": {"a": 5.604, "b": 12.783, "c": 22.672}, "sites": [["K", "16g", 0.125, 0.125, 0.3037], ["Au", "8a", 0.125, 0.125, 0.125], ["V", "8b", 0.125, 0.125, 0.625], ["S", "32h", 0.0855, 0.2726, 0.8181]], "relaxed_in": "r²SCAN+rVV10", "starting_structure": "a calculated one from the Alexandria database"}, "ground_state": {"method": "r²SCAN+rVV10", "program": "dft", "energy_above_hull_meV_per_atom": 58, "magnetic_order": "none"}, "notes_on_the_results": {"notes": ["The parameters are for atoms at rest. Velocities are for the γ ray of 77.3 keV. The splitting has the sign of eQVzz, for the ground level's tabulated quadrupole moment Q of +547 mb (Stone, IAEA, INDC(NDS)-0833, 2021).", "At Au the isomer shift comes out as −0.52 mm/s.", "By Löwdin's projections in the DFT code, Au's d orbitals hold 9.63 electrons, and dxy + dx²−y² − (dxz + dyz)/2 − dz² is +0.06, with z along the axis of Vzz. These counts move charge from anions to cations, so they compare only between sites with like neighbours, and to about 0.03 electron. A positive imbalance makes Vzz more positive, but uneven p orbitals, which aren't counted, often outweigh it.", "The isomer shift is against a source in Pt, from the density at the nucleus by a straight line that is fitted to the measured shifts of 12 sites. It misses those by nearly a fifth of their range, so the shift isn't given as a value.", "The remaining notes are on the crystal's structure and ground state.", "At its size, the gap in r²SCAN+rVV10 is typically 20 to 40% too narrow, by our tests, and can be under half the real one."]}, "run_times": {"this_property": ["r²SCAN+rVV10 single point with electric field gradients (16 atoms, 120 k-points): 22 s on 4 vCPUs (Intel Xeon).", "r²SCAN+rVV10 single point (16 atoms, 120 k-points): 22 s on 16 vCPUs (Intel Xeon).", "Together these used 7.3 vCPU-minutes."]}}